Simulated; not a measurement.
{"formula": "Cr3FeAs4", "space_group": "P2/m", "property": "magnetic ground state among collinear orders", "method": {"name": "r²SCAN", "program": "dft", "known_error": "On metals of V to Ni other than oxides and halides in our tests, it told rightly whether a magnet has a net moment or is an antiferromagnet in 82 of 96, made strong magnets' net moments 14% too large on average, and gave moments to 13 of 22 that have no magnetic order. Its competing phases and elements may have used any of our builds. Put on one zero, their energies agreed within 0.13 meV per atom in nine of ten, but about one magnetic run in fifty ended in another state."}, "notes": ["The moments are spins alone, and a site's is that within a sphere whose radius is about 0.4 of its atom's shortest bond.", "A label such as Cr1 counts that element's sites, in the structure's order.", "The polarisation is averaged over about 0.1 eV.", "Moments that are too large can reverse the polarisation's sign, as they do in iron.", "r²SCAN puts the magnetic metals Cr, Fe and Co too low in energy beside many of their compounds, so one that has been made can seem unstable, most of all where that element is among its competing phases.", "In our tests r²SCAN made most magnetic metals' net moments too large, a few by over half. A weak moment can be several times too large, and even a large one may not be real.", "r²SCAN's large moments on Cr made several metals' volumes over 5% too large in our tests."], "caution": "Some of these results are doubtful; see the notes after them.", "values": {"magnetic_order": "ferrimagnetic", "kind_of_order_is_decided_in_this_method": true, "net_moment_μB_per_formula_unit": 6.49, "magnetisation_T": 0.57, "site_moments_μB": {"Cr1": 3.04, "Cr2": -2.62, "Cr3": 2.96, "Fe": 3.04, "As1": -0.06, "As2": -0.05}, "spin_polarisation_at_fermi_level_percent": 28, "list_of_orders": [{"order": "the ground state's order (spins opposed in all of the Cr1–Cr2 pairs at 2.75 Å, none of the Cr3–Fe pairs at 2.75 Å, none of the Cr1–Cr1 pairs at 3.71 Å and none of the Cr1–Cr3 pairs at 3.75 Å)", "energy_meV_per_magnetic_atom": -42}, {"order": "parallel spins", "energy_meV_per_magnetic_atom": 0}, {"order": "spins opposed in all of the Cr1–Cr2 pairs at 2.75 Å, none of the Cr3–Fe pairs at 2.75 Å, all of the Cr1–Cr1 pairs at 3.71 Å and half of the Cr1–Cr3 pairs at 3.75 Å", "energy_meV_per_magnetic_atom": 7.1}, {"order": "Cr opposed to Fe (spins opposed in none of the Cr1–Cr2 pairs at 2.75 Å, all of the Cr3–Fe pairs at 2.75 Å, none of the Cr1–Cr1 pairs at 3.71 Å and none of the Cr1–Cr3 pairs at 3.75 Å)", "energy_meV_per_magnetic_atom": 96}]}, "structure": {"cell": {"a": 5.51, "b": 3.712, "c": 6.507, "beta": 90.12}, "sites": [["Cr", "1a", 0, 0, 0], ["Cr", "1d", 0.5, 0, 0], ["Cr", "1f", 0, 0.5, 0.5], ["Fe", "1h", 0.5, 0.5, 0.5], ["As", "2m", 0.2541, 0, 0.6685], ["As", "2n", 0.2527, 0.5, 0.1685]], "relaxed_in": "r²SCAN", "starting_structure": "a calculated one from the Materials Project"}, "ground_state": {"method": "r²SCAN", "program": "dft", "energy_above_hull_meV_per_atom": 33}, "notes_on_the_results": {"notes": ["By their coarse meshes of k-points, the list's energies can be several meV off.", "The crystal's relaxation began in space group Pm with 8 atoms in the primitive cell, and ended within 0.03 Å of the higher symmetry of space group P2/m.", "Spins are opposed in all of the Cr1–Cr2 pairs at 2.75 Å and in none of the Cr3–Fe pairs at 2.75 Å.", "This is the lowest state found from 46 collinear starts. The list's distances and energies, per Cr or Fe atom, are from rougher runs with fewer k-points, on one structure close to the final one. With the two compared states relaxed and with the full k-points, this state lies 16.4 meV per Cr or Fe atom below parallel spins. The list leaves out further states, from +10.1 up."]}}